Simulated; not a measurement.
{"formula": "GdFeSb3", "space_group": "Pbcm", "property": "magnetic ground state among collinear orders", "method": {"name": "r²SCAN", "program": "dft", "known_error": "On metals of V to Ni other than oxides and halides in our tests, it told rightly whether a magnet has a net moment or is an antiferromagnet in 82 of 96, made strong magnets' net moments 14% too large on average, and gave moments to 13 of 22 that have no magnetic order. Its competing phases and elements may have used any of our builds. Put on one zero, their energies agreed within 0.13 meV per atom in nine of ten, but about one magnetic run in fifty ended in another state."}, "notes": ["The moments are spins alone, and a site's is that within a sphere whose radius is about 0.4 of its atom's shortest bond.", "A label such as Gd1 counts that element's sites, in the structure's order.", "The values with spin–orbit coupling rest on a further run, with no atom moved and the spins started along c. All the others leave it out.", "r²SCAN puts the magnetic metals Cr, Fe and Co too low in energy beside many of their compounds, so one that has been made can seem unstable, most of all where that element is among its competing phases.", "Plain r²SCAN's moments in the antiferromagnetic metals that we tested were about right where the measured ones are large, but 1 to 2 μB too high where those are about 2 μB or less. Plain r²SCAN also gives moments, small or large, to many metals that have no magnetic order."], "caution": "Some of these results are doubtful; see the notes after them.", "values": {"magnetic_order": "antiferromagnetic", "kind_of_order_is_decided_in_this_method": true, "net_moment_μB_per_formula_unit": 0.0, "site_moments_μB": {"Gd1": [7.13, -7.13], "Gd2": [7.11, -7.11], "Fe": [2.58, -2.58], "Sb1": [0.03, -0.03], "Sb2": [0.04, -0.04]}, "with_spin_orbit": {"sizes_of_spin_moments_μB": {"Gd": 7.09, "Fe": 2.57}}, "without_it_on_the_same_k_points": {"sizes_of_spin_moments_μB": {"Gd": 7.12, "Fe": 2.57}}, "list_of_orders": [{"order": "spins opposed in none of the Fe–Fe pairs at 2.52 Å, all at 4.06 Å, all of the Gd1–Gd2 pairs at 4.19 Å, none at 5.79 Å and all of the Fe–Gd2 pairs at 3.26 Å", "energy_meV_per_magnetic_atom": -42}, {"order": "the ground state's order (spins opposed in none of the Fe–Fe pairs at 2.52 Å, all at 4.06 Å, all of the Gd1–Gd2 pairs at 4.19 Å, all at 5.79 Å and all of the Fe–Gd2 pairs at 3.26 Å)", "energy_meV_per_magnetic_atom": -40}, {"order": "spins opposed in none of the Fe–Fe pairs at 2.52 Å, all at 4.06 Å, none of the Gd1–Gd2 pairs at 4.19 Å, all at 5.79 Å and all of the Fe–Gd2 pairs at 3.26 Å", "energy_meV_per_magnetic_atom": -36}, {"order": "Fe opposed to Gd (spins opposed in none of the Fe–Fe pairs at 2.52 Å, none at 4.06 Å, none of the Gd1–Gd2 pairs at 4.19 Å, none at 5.79 Å and all of the Fe–Gd2 pairs at 3.26 Å)", "energy_meV_per_magnetic_atom": -6.1}, {"order": "parallel spins", "energy_meV_per_magnetic_atom": 0}, {"order": "spins opposed in all of the Fe–Fe pairs at 2.52 Å, all at 4.06 Å, half of the Gd1–Gd2 pairs at 4.19 Å, half at 5.79 Å and half of the Fe–Gd2 pairs at 3.26 Å", "energy_meV_per_magnetic_atom": 39}]}, "structure": {"cell": {"a": 12.722, "b": 6.245, "c": 12.113}, "sites": [["Gd", "4c", 0.197, 0.25, 0], ["Gd", "4d", 0.1895, 0.7173, 0.25], ["Fe", "8e", 0.3987, 0.5493, 0.6454], ["Sb", "4c", 0.4687, 0.25, 0], ["Sb", "4c", 0.7281, 0.25, 0], ["Sb", "4d", 0.2723, 0.2248, 0.25], ["Sb", "4d", 0.4344, 0.5865, 0.25], ["Sb", "8e", 0.0032, 0.5143, 0.6234]], "relaxed_in": "r²SCAN", "starting_structure": "a measured one from the Crystallography Open Database"}, "ground_state": {"method": "r²SCAN", "program": "dft", "energy_above_hull_meV_per_atom": 58}, "notes_on_the_results": {"notes": ["By their coarse meshes of k-points, the list's energies can be several meV off.", "Fe spins are parallel out to 2.53 Å, and opposed in all of the Fe–Fe pairs at 4.05 Å and in none at 4.32 Å. Gd spins are opposed in all of the Gd1–Gd2 pairs at 4.21 Å and in all at 4.50 Å.", "This is the lowest state found from 74 collinear starts. The list's distances and energies, per Gd or Fe atom, are from rougher runs with fewer k-points, on the structure relaxed from parallel spins. With the two compared states relaxed and with the full k-points, this state lies 43 meV per Gd or Fe atom below parallel spins. The order that is lowest in the list ends 1.0 meV per Gd or Fe atom above this one. The list leaves out further states, from −35 up."]}}